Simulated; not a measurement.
{"formula": "Ca3Au5Ga6", "space_group": "Pmmn", "property": "orbital make-up of the electronic states", "method": {"name": "r²SCAN, with Löwdin's projections of the states", "program": "our DFT code", "known_error": "In our tests on 61 crystals, our DFT code and VASP agreed within 0.05 eV on a centre and 1 point on a share nine times in ten, but another choice of orbitals often changes a share by 10 to 60% of itself, and typically moves a centre by 0.1 eV, or by 0.3 for an early metal's d and 0.7 for a metal's p."}, "notes": ["Our DFT code projects the states on free atoms' orbitals, made orthogonal by Löwdin's method, and our own script averages over energy, so counts and shares are approximate.", "A shell's centre is the mean energy of the middle 80% of its filled states, over all its element's atoms, and its marks are the means around their 10% and 90% points. Its count includes its share of the bonds, so a formally empty shell has one too.", "Energies are from the Fermi level, and states are counted down to −12 eV, or −17 for Ga 4s and Ga 4p. A shell may have gaps between its marks, so its centre is a mean and needn't be a level. Weight in a distant band can pull a mark far out, and the centre too.", "Densities of states are of both spins, and are converged to about 5%, except beside narrow peaks and in dips. Those at the Fermi level are averaged over about 0.1 eV, so beside a steep edge they take in its tail.", "The rest of the states lies in shells that aren't named, such as most elements' outer s, or in no orbital, as between the atoms. Most metals' empty p shells aren't projected on, so their neighbours' counts and shares take in part of that weight.", "The empty d shell of Ca is projected on for the shares, and not for the counts.", "The d shell of Ca is wide enough to take in part of the neighbours' states, so its weight at the Fermi level can be too high.", "These states are calculated without spin–orbit coupling, which would split Au 5d."], "structure": {"origin_choice": 2, "cell": {"a": 4.351, "b": 12.932, "c": 9.704}, "sites": [["Ca", "2a", 0.25, 0.25, 0.2468], ["Ca", "4e", 0.25, 0.5552, 0.2523], ["Au", "2a", 0.25, 0.25, 0.7033], ["Au", "4e", 0.25, 0.1308, 0.9668], ["Au", "4e", 0.25, 0.5931, 0.6352], ["Ga", "2b", 0.25, 0.75, 0.0673], ["Ga", "2b", 0.25, 0.75, 0.4636], ["Ga", "4e", 0.25, 0.0972, 0.5157], ["Ga", "4e", 0.25, 0.5723, 0.9042]], "relaxed_in": "r²SCAN", "starting_structure": "a calculated one from the Alexandria database"}, "values": {"filled_shells": {"Au 5d": {"electrons_per_atom": 9.6, "centre_eV": -5.23, "lower_mark_eV": -6.4, "upper_mark_eV": -3.9}, "Ga 4s": {"electrons_per_atom": 1.4, "centre_eV": -6.46, "lower_mark_eV": -9.5, "upper_mark_eV": -1.7}, "Ga 4p": {"electrons_per_atom": 2.5, "centre_eV": -3.3, "lower_mark_eV": -7.4, "upper_mark_eV": -0.5}}, "states_at_the_fermi_level_per_eV_per_atom": 0.35, "mean_states_per_eV_per_atom_in_ranges_from_the_fermi_level": {"−1.5 to 0 eV": 0.37, "−0.3 to 0 eV": 0.4, "0 to 0.3 eV": 0.31, "0 to 1.5 eV": 0.32}, "shares_at_the_fermi_level_percent": {"Ga 4p": 50, "Ca 3d": 21, "Au 5d": 9, "Ga 4s": 7, "the rest": 13}, "states_at_the_fermi_level_per_eV_per_atom_of_its_element": {"Ca 3d": 0.34, "Au 5d": 0.086, "Ga 4s": 0.054, "Ga 4p": 0.41}}, "ground_state": {"method": "r²SCAN", "program": "our DFT code", "energy_above_hull_meV_per_atom": 6, "magnetic_order": "none"}, "notes_on_the_results": {"notes": ["Within 1.5 eV of the Fermi level the density of states, per eV and atom and averaged over about 0.1 eV, is highest (0.41) at −0.70 eV. Within 1.5 eV of the Fermi level it is lowest (0.27) at +0.45 eV."]}, "run_times": {"this_property": ["Our DFT code, r²SCAN single point with density of states, 2 runs (28 atoms, 96 k-points, 525-point k-mesh for the density of states): 2.8 to 3.8 min each on 16 vCPUs (Intel Xeon).", "Of these, the runs added for the analysis of the shells (methods run: r²SCAN) used 45 vCPU-minutes.", "Of these, the runs added for the analysis of the Fermi level (methods run: r²SCAN) used 61 vCPU-minutes.", "A calculation may also rest on runs that weren't added for it."]}}